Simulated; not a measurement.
{"formula": "MgV4Sb2(PO4)6", "space_group": "C2", "property": "relaxed structure and formation energy", "method": {"name": "r²SCAN+U (U = 1 eV on V)", "program": "dft", "known_error": "On oxides and halides with a U in our tests, it missed measured formation enthalpies by 0.03 eV per atom and volumes by 1% on average. Its competing phases and elements may have used any of our builds. Put on one zero, their energies agreed within 0.13 meV per atom in nine of ten, but about one magnetic run in fifty ended in another state."}, "notes": ["A learned potential took the relaxation's first steps, and DFT finished it. No distortion of lower symmetry was looked for, except any that an order of spins or orbitals brings, so the crystal may be unstable against one.", "The values with spin–orbit coupling rest on a further run, with no atom moved and the spins started along c. All the others leave it out.", "The hull is built from a list of measured and predicted phases of these elements, in the same method. Most of those were relaxed by a learned potential and then loosely by DFT, which in a few left the potential's cell as it was.", "The energies of the metals with a U, and of O₂, F₂ and Cl₂, each have a shift that is fitted to measured formation enthalpies.", "A label such as V1 counts that element's sites, in the structure's order.", "Its gap is called direct or indirect in the zone of the magnetic cell, which is twice as large as the crystal's primitive cell and folds its bands.", "In our tests on oxides, the gap in r²SCAN with a U missed measured ones by 0.5 eV on average, and was about as often too wide as too narrow.", "r²SCAN+U can choose the wrong magnetic order, or give one to a crystal that really has none."], "caution": "Some of these results are doubtful; see the notes after them.", "values": {"formation_energy_eV_per_atom": -2.356, "energy_above_hull_meV_per_atom": 119, "band_gap_eV": 0.26, "gap_is_direct": true, "least_direct_gap_eV": 0.26, "density_g_per_cm3": 3.58, "volume_Å3_per_atom": 13.06, "magnetic_order": "antiferromagnetic", "kind_of_order_is_decided_in_this_method": true, "net_moment_μB_per_formula_unit": 0.0, "formation_energy_with_spin_orbit_eV_per_atom": -2.353, "band_gap_with_spin_orbit_eV": 0.26, "dimensions_of_bonding": 3, "is_polar": true, "nearest_neighbours_Å": {"P–O": 1.48, "V–O": 1.88, "Mg–O": 2.13, "Sb–O": 2.13}, "neighbours": {"Mg": "6 O at 2.13 Å", "V1": "6 O at 1.88 to 2.14 Å [VO₆ octahedron, uneven bonds, angles 75 to 103°]", "V2": "6 O at 2.06 to 2.24 Å [VO₆ octahedron, angles 72 to 106°]", "Sb": "6 O (3 at 2.13 to 2.17 and 3 at 2.52 to 2.69 Å)", "P1, P2, P3 and P4": "4 O at 1.48 to 1.60 Å", "O1, O3, O4, O7 and O9": "1 P at 1.48 to 1.53 Å and 1 V at 1.88 to 2.10 Å (P–O–V 149 to 171°)", "O2": "1 P at 1.53 Å, 1 Mg at 2.13 Å and 1 V at 2.24 Å", "O5, O10 and O12": "1 P at 1.58 to 1.60 Å, 1 V at 2.06 to 2.14 Å and 1 Sb at 2.13 to 2.17 Å", "O6 and O8": "1 P at 1.55 to 1.57 Å, 1 V at 2.10 to 2.24 Å, 1 Mg at 2.13 Å and 1 Sb at 2.63 to 2.69 Å", "O11": "1 P at 1.53 Å, 1 V at 2.13 Å (P–O–V 138°) and 1 Sb at 2.52 Å"}, "shortest_distances_of_other_pairs_Å": {"Mg–V": 3.0, "V–Sb": 3.03, "Mg–Sb": 3.58}, "lowest_mixture_of_other_formulas": [{"formula": "VPO4", "space_group": "Cmcm", "share_of_atoms": 0.432, "formation_energy_eV_per_atom": -2.574, "structure_is_from": "the Materials Project"}, {"formula": "Mg3V4(PO4)6", "space_group": "P-1", "share_of_atoms": 0.333, "formation_energy_eV_per_atom": -2.71, "structure_is_from": "the Materials Project"}, {"formula": "SbPO4", "space_group": "P2_1/m", "share_of_atoms": 0.216, "formation_energy_eV_per_atom": -2.124, "structure_is_from": "the Materials Project"}, {"formula": "Sb", "share_of_atoms": 0.018}], "energy_above_that_mixture_meV_per_atom": 119}, "structure": {"cell": {"a": 15.161, "b": 8.733, "c": 8.775, "beta": 123.71}, "sites": [["Mg", "2a", 0, -0.0013, 0], ["V", "4c", 0.0987, 0.3992, 0.2993], ["V", "4c", 0.1051, 0.8894, 0.8133], ["Sb", "4c", 0.2282, 0.383, 0.7133], ["P", "2a", 0, 0.684, 0], ["P", "2b", 0, 0.5979, 0.5], ["P", "4c", 0.144, 0.2529, 0.0011], ["P", "4c", 0.1433, 0.0372, 0.4741], ["O", "4c", 0.0442, 0.3094, 0.8262], ["O", "4c", 0.0517, 0.9957, 0.2803], ["O", "4c", 0.0582, 0.5918, 0.1754], ["O", "4c", 0.0607, 0.6828, 0.6765], ["O", "4c", 0.082, 0.4821, 0.5014], ["O", "4c", 0.0826, 0.797, 0.0109], ["O", "4c", 0.1352, 0.986, 0.6272], ["O", "4c", 0.1376, 0.0748, 0.0143], ["O", "4c", 0.1544, 0.3128, 0.1738], ["O", "4c", 0.1581, 0.2185, 0.4902], ["O", "4c", 0.2403, 0.2999, 0.9989], ["O", "4c", 0.2457, 0.9742, 0.489]], "relaxed_in": "r²SCAN+U (U = 1 eV on V)", "before_relaxation": {"source": "a calculated one from the Materials Project", "space_group": "C2", "cell": {"a": 15.383, "b": 8.852, "c": 8.85, "beta": 124.12}, "sites": [["Mg", "2a", 0, 0, 0], ["V", "4c", 0.1009, 0.3987, 0.3029], ["V", "4c", 0.1042, 0.8885, 0.8107], ["Sb", "4c", 0.2323, 0.383, 0.7233], ["P", "2a", 0, 0.6838, 0], ["P", "2b", 0, 0.5947, 0.5], ["P", "4c", 0.1434, 0.2537, 0.0005], ["P", "4c", 0.1441, 0.0379, 0.4744], ["O", "4c", 0.0414, 0.3047, 0.826], ["O", "4c", 0.0515, 0.9983, 0.2789], ["O", "4c", 0.0568, 0.5928, 0.1762], ["O", "4c", 0.0606, 0.6789, 0.6777], ["O", "4c", 0.0827, 0.4799, 0.5039], ["O", "4c", 0.0833, 0.7979, 0.0151], ["O", "4c", 0.1355, 0.9855, 0.626], ["O", "4c", 0.1404, 0.0758, 0.0191], ["O", "4c", 0.1574, 0.3175, 0.174], ["O", "4c", 0.1604, 0.218, 0.4935], ["O", "4c", 0.237, 0.3008, 0.9903], ["O", "4c", 0.245, 0.9744, 0.4878]]}}, "notes_on_the_results": {"notes": ["Through its 6 O, Mg shares faces with 2 V, edges with 2 Sb and 1 P, and corners with 4 P. Through its 6 O, V1 shares a face with 1 Sb, and corners with 6 P. Through its 6 O, V2 shares faces with 1 Mg and 1 Sb, and corners with 6 P. Through its 6 O, Sb shares faces with 2 V, an edge with 1 Mg, and corners with 6 P. Through its 4 O, P1 shares an edge with 1 Mg, and corners with 4 V and 2 Sb. Through its 4 O, P2 shares corners with 4 V and 2 Sb. Through their 4 O, P3 and P4 each share corners with 1 Mg, 4 V and 2 Sb.", "The formation energy is relative to hcp Mg, V's fitted energy, rhombohedral Sb, black P (measured enthalpies usually start from red P or else from white P, which lies higher) and O₂'s fitted energy.", "No other structure of this formula was found to lie lower.", "Occupations of the d shells' natural orbitals, out of 1 for each spin, with U = 1 eV on V: V1, majority 0.99, 0.98, 0.23, 0.20, 0.18 and minority 0.20, 0.18, 0.10, 0.08, 0.07; V2, majority 0.99, 0.97, 0.95, 0.13, 0.12 and minority 0.11, 0.10, 0.04, 0.03 × 2.", "The electrons with a U may settle in several states, and this is the lowest that a search found in this cell.", "Spin–orbit coupling changes the gap by at most a third, and on average narrows the direct gaps by under a third of the least one, so the bands are taken not to be inverted by it. Its band edges weren't searched for again with spin–orbit coupling, so its gap with that may be too wide."]}, "run_times": {"relaxation_and_ground_state": ["The learned potential PET-OMat, first guess at the structure, which DFT may not use (37 atoms): 15 s on 4 vCPUs (AMD EPYC).", "r²SCAN+U single point, 29 runs: from 18 s (37 atoms, 48 k-points, light settings) to 2.4 min (37 atoms, 96 k-points, spin-polarised) on 16 vCPUs, summing to 26 min.", "r²SCAN+U search for the lowest filling of the orbitals (37 atoms, 6 k-points, spin-polarised, light settings): 9.1 min on 4 vCPUs (AMD EPYC).", "r²SCAN+U search for the lowest filling of the orbitals (74 atoms, 4 k-points, spin-polarised, light settings): 60 s on 16 vCPUs (AMD EPYC).", "r²SCAN+U relaxation, 3 runs (spin-polarised): from 2.6 min (37 atoms, 48 k-points, 9 steps) to 2.7 min (74 atoms, 24 k-points, 9 steps) on 16 vCPUs, summing to 7.9 min.", "r²SCAN+U single point with band energies, 3 runs (74 atoms, spin-polarised): from 71 s (18 k-points, bands at 13 k-points) to 4.4 min (48 k-points, bands at 64 k-points) on 16 vCPUs (AMD EPYC), summing to 9.1 min.", "r²SCAN+U+SOC single point with band energies (74 atoms, 18 k-points, bands at 13 k-points): 4.5 min on 16 vCPUs (AMD EPYC).", "Together these used 14 vCPU-hours."]}}